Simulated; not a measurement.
{"formula": "NbOF3", "space_group": "Cmcm", "property": "point defect", "of": {"defect": "interstitial F"}, "method": {"name": "r²SCAN+rVV10 supercell at one k-point, searched from several starting structures in PBEsol, corrected for its size, and set against HSE06's band edges", "program": "VASP 6.6.1, with our DFT code for the band edges and the permittivity, and pydefect 0.10.1 for the correction"}, "notes": ["Charges from +1 to −1 were calculated, in a supercell of 80 atoms whose images lie 11.1 Å apart. There, at one mean-value k-point, away from Γ, VASP relaxed nine defect structures with PBEsol, and then, with r²SCAN+rVV10, the best at each charge that the defect held. A relaxation stops, often at its first step in the second functional, once it is predicted to gain under 4 meV more in the first or 8 meV in the second, and that gain is counted. One that runs out of steps may have up to 50 meV left. The size correction (after Kumagai and Oba) uses a static permittivity of 5 to 161 by axis.", "Each charge's spin was chosen at a k-point that splits degenerate levels, and in PBEsol unless another came close there, so a higher one may be the true one. Only its likeliest places were calculated, so a lower one may have been missed. Only the nearest neighbours are listed, so longer bonds may be left out.", "The remaining notes are on the crystal's structure and ground state.", "In a wide-gap oxide of Ti, V, Nb, Ta, Mo or W, the gap in r²SCAN+rVV10 is typically 0 to 15% below the measured edge of absorption, by our tests."], "caution": "Some of these results are doubtful; see the notes after them.", "structure": {"cell": {"a": 8.184, "b": 5.575, "c": 5.615}, "sites": [["Nb", "4c", 0, 0.2236, 0.25], ["O", "4a", 0, 0, 0], ["F", "4b", 0, 0.5, 0], ["F", "8g", 0.224, 0.2902, 0.25]], "relaxed_in": "r²SCAN+rVV10", "starting_structure": "a calculated one from the Open Quantum Materials Database"}, "values": {"stable_charges": null, "transition_levels": null, "formation_energy_with_fermi_level_at_valence_band_top_eV": null, "formation_energy_with_fermi_level_in_mid_gap_eV": null}, "ground_state": {"method": "r²SCAN+rVV10", "program": "our DFT code", "energy_above_hull_meV_per_atom": 0, "magnetic_order": "none"}, "notes_on_the_results": {"notes": ["The band edges are HSE06's, by our DFT code, 4.0 eV apart. Aligned by the mean electrostatic potential, HSE06's valence-band top lies 0.71 eV below r²SCAN+rVV10's, and its conduction-band bottom 0.36 eV above r²SCAN+rVV10's, whose gap is 2.98 eV with the supercell's settings. Unless it is said below, a deep level stays put while those edges move, so its depth changes by that edge's shift.", "The defect's levels aren't settled, since at a charge of +1 and −1 a run didn't finish or didn't settle.", "The study goes on without counting those runs of the defect, so none of the numbers below is settled. As the Fermi level rises through the gap, the defect's charge goes from +1 to 0, then −1. (+1/0) lies 1.08 eV above the valence-band top and 2.96 eV below the conduction-band bottom. (0/−1) lies 1.76 eV above the valence-band top and 2.28 eV below the conduction-band bottom.", "At a charge of −1, it has 2 Nb at 2.08 to 2.15 Å, 2 O at 2.23 to 2.32 Å and 2 F at 2.32 to 2.36 Å, and one O atom has moved 0.9 Å away from it. At a charge of 0, with one unpaired electron and 71% of the atoms' spin on one O, it has 2 O at 1.98 to 2.41 Å, 2 Nb at 2.12 to 2.21 Å and 1 F at 2.38 Å, and one O atom has moved 0.8 Å away from it. At a charge of +1, it has 1 O at 1.55 Å.", "Formation energy, not settled: 2.29 eV with the Fermi level in mid-gap (1.46 eV at the valence-band top and 0.27 eV at the conduction-band bottom), under the conditions of growth that favour the defect most, with a chemical potential, counted from the element at 0 K, of −2.41 eV for F, in equilibrium with O₂ gas at 1000 K and 1 bar and solid NbF₅ from the Materials Project. Under the conditions that favour it least, it costs 1.43 eV more.", "At a charge of 0 the defect can capture an electron from the conduction-band bottom, which frees 2.28 eV. Its luminescence isn't settled, since its levels aren't, so these numbers are only for information. The atoms then move, by 3.2 amu^½ Å in mass-weighted distance, and give 1.89 eV to phonons, so the emission peaks at 0.39 eV. Of that relaxation, 0.55 eV is the correction for the cell's size, mostly for the ions' polarisation beyond it. The motion and its forces are only those within the cell. By the forces that set off that motion, the phonons' mean energy is 60 meV, and so the Huang–Rhys factor is 31. That makes the band 0.79 eV wide at half its height in the cold, and 0.88 eV at 300 K. The two states' parabolas cross 0.02 eV up, which is the classical barrier to capture without light. Any error in HSE06's gap passes into these energies.", "At a charge of +1 and −1 at least one starting structure didn't settle, or rearranged the whole cell, and is left out."], "on_the_method": {"known_error": "This sort of defect wasn't checked systematically, but donors' levels deeper than 0.1 eV were 0.4 eV from measured ones on average, and anion vacancies' 0.6 eV; formation energies were 0.5 eV off for Schottky and Frenkel pairs, nearly all in halides, and a like calculation of neutral oxygen vacancies was 0.8 eV off."}}, "run_times": {"this_property": ["Our DFT code, r²SCAN single point, 2 runs (10 atoms): 5 s (72 k-points) and 8 s (300 k-points) on 4 vCPUs (AMD EPYC).", "Our DFT code, r²SCAN single point with band energies, 2 runs (10 atoms, 72 k-points): 7 s (bands at 4 k-points) and 9 s (bands at 92 k-points) on 4 vCPUs (AMD EPYC).", "Our DFT code, HSE06 single point (10 atoms, 48 k-points): 16 s on 16 vCPUs (AMD EPYC).", "Our DFT code, r²SCAN single point with band energies (10 atoms, 180 k-points, bands at 4 k-points): 6 s on 4 vCPUs (AMD EPYC).", "Our DFT code, r²SCAN DFPT Γ-point phonons, permittivity and Born charges with their ground state (10 atoms, 72 k-points, further k-points of its own for the field's response): 31 s on 16 vCPUs (AMD EPYC).", "pydefect, finite-size charge corrections, 9 runs: 2 to 3 s each on 4 vCPUs, summing to 21 s.", "Its runs, timed or not, include those on the perfect crystal, and any on an element, but not those behind its hull of competing phases."]}}